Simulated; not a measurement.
{"formula": "Ca5In3", "space_group": "P-62m", "property": "electric field gradients and quadrupole couplings", "method": {"name": "r²SCAN", "program": "dft", "known_error": "In our tests on 74 crystals, 83 quadrupole couplings of various elements lay typically 10% from the measured ones, and within 25% four times in five, though small ones can be far off."}, "notes": ["The gradients are for atoms at rest. Vzz is the tensor's principal value of largest size. A coupling is the size of eQVzz/h, for the isotope's tabulated quadrupole moment Q (Stone, IAEA, INDC(NDS)-0833, 2021). A site's number counts its element's sites in the structure's order.", "Spin–orbit coupling is left out, which can move the gradients at and beside In. In our tests it moved some heavy elements' by next to nothing, and Bi's in Bi₂Se₃ by over half."], "caution": "Some of these results are doubtful; see the notes after them.", "values": {"sites": {"Ca1": {"Vzz_1e21_V_per_m2": 0.0}, "Ca2": {"Vzz_1e21_V_per_m2": -2.55, "asymmetry": 0.69, "isotope": "43Ca", "quadrupole_coupling_size_MHz": 2.52, "highest_NQR_line_MHz": 0.512}, "In": {"Vzz_1e21_V_per_m2": -12.5, "asymmetry": 0.97, "isotope": "115In", "quadrupole_coupling_size_MHz": 233, "highest_NQR_line_MHz": 35.6}}}, "structure": {"cell": {"a": 9.004, "c": 3.437}, "sites": [["Ca", "2c", "1/3", "2/3", 0], ["Ca", "3f", 0.251, 0, 0], ["In", "3g", 0.6319, 0, 0.5]], "relaxed_in": "r²SCAN", "starting_structure": "a calculated one from the Alexandria database"}, "ground_state": {"method": "r²SCAN", "program": "dft", "energy_above_hull_meV_per_atom": 31, "magnetic_order": "none"}, "notes_on_the_results": {"notes": ["By Löwdin's projections, In's p orbital along the axis of Vzz holds 1.05 electrons, and the two across it 0.84 each on average. These counts move charge from anions to cations, so they compare only between sites with like neighbours, and to about 0.03 electron. In our tests such counts followed large changes of a gradient, but not always those of about 10%.", "At Ca1, Vzz is under 0.005 in size, and is counted as zero.", "At Ca2, a coarser mesh of k-points may change the gradient by up to a quarter, or by 0.04 × 10²¹ V/m² where it is small.", "Where the asymmetry is near 1, Vzz's sign and axis say little."]}, "run_times": {"this_property": ["r²SCAN single point with electric field gradients (8 atoms, 1,944 k-points): 16 s on 16 vCPUs (AMD EPYC).", "r²SCAN single point with electric field gradients (8 atoms, 931 k-points): 33 s on 4 vCPUs (AMD EPYC).", "r²SCAN single point (8 atoms, 540 k-points): 34 s on 4 vCPUs (AMD EPYC).", "Together these used 8.7 vCPU-minutes."]}}